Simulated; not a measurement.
{"formula": "LaAl3", "space_group": "P6_3/mmc", "property": "relaxed structure and ground state", "method": {"name": "AM05", "program": "VASP 6.6.1", "in_general": "The crystal is relaxed with density functional theory in VASP, a plane-wave PAW code, using AM05, a GGA functional, with spin. DFT starts from a learned potential's guess (PET-MAD or PET-OMat) where that lies near the starting structure, and from the starting structure too where the guess goes far. A few collinear magnetic orders are tried wherever a moment survives, and the relaxation keeps the starting symmetry unless such an order lowers it. All this is at 0 K, for perfectly ordered crystals, without zero-point energy, spin–orbit coupling, a Hubbard U or long-range dispersion forces. VASP gives the energies, forces and stresses, and our own optimiser moves the atoms and the cell, with the stress corrected for the finite cutoff."}, "values": {"volume_Å3_per_atom": 21.61, "density_g_per_cm3": 4.22, "formation_energy_eV_per_atom": -0.427, "band_gap_eV": 0.0, "magnetic_order": "none"}, "structure": {"cell": {"a": 6.597, "c": 4.587}, "sites": [["La", "2c", "1/3", "2/3", 0.25], ["Al", "6h", 0.8602, 0.7204, 0.25]], "relaxed_in": "AM05", "starting_structure": "a calculated one from the Materials Project", "before_relaxation": {"space_group": "P6_3/mmc", "cell": {"a": 6.695, "c": 4.622}, "sites": [["La", "2c", "1/3", "2/3", 0.25], ["Al", "6h", 0.8645, 0.729, 0.25]]}}, "notes_on_the_results": {"notes": ["Relaxed LaAl₃: space group P6_3/mmc, 8 atoms in the primitive cell, 21.61 Å³ per atom, 4.22 g/cm³", "Neighbours: La has 12 Al (6 at 3.19 and 6 at 3.31 Å) [distorted anticuboctahedron]. Al has 6 Al (2 at 2.77 and 4 at 2.80 Å) and 4 La (2 at 3.19 and 2 at 3.31 Å).", "Formation energy: −0.427 eV per atom, from double hcp La (space group P6_3/mmc) and fcc Al (space group Fm-3m).", "Magnetism: no moments survive from a start with parallel spins.", "Band gap (AM05): none, so it is a metal. The density of states at the Fermi level, averaged over about 0.1 eV, is 0.38 per eV per atom."]}, "run_times": {"this_calculation": ["VASP, AM05 single point, 2 runs (8 atoms): 23 s (36 k-points, spin-polarised, light settings) and 33 s (324 k-points) on 16 vCPUs (AMD EPYC).", "The learned potential PET-OMat, finite-difference Hessian to precondition DFT's relaxation, 2 runs (8 atoms): 8 to 9 s each on 4 vCPUs (AMD EPYC).", "VASP, AM05 relaxation, 2 runs (8 atoms): 73 s (324 k-points, 4 steps) and 99 s (175 k-points, 5 steps) on 16 vCPUs.", "VASP, AM05 single point with band energies (8 atoms, 324 k-points, bands at 78 k-points): 60 s on 16 vCPUs (AMD EPYC).", "Together these used 78 vCPU-minutes."]}}